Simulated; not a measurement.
{"formula": "Ca5AuSi2", "space_group": "I4/mcm", "property": "plasma frequency and Fermi velocity", "method": {"name": "r²SCAN", "program": "The DFT code and BoltzTraP2 26.3.1", "known_error": "In our tests on 28 metals, its plasma frequencies missed the measured ones by 13% in the median and were mostly too high, most of all in the magnets Fe and FeSn, at 1.7 and 2.6 times the measured."}, "notes": ["BoltzTraP2 interpolated the bands from 301 irreducible k-points. The sums over the Fermi surface are at 300 K, without spin–orbit coupling. The plasma frequency is Drude's, unscreened. All electrons are taken to have one mean free path λ, which isn't calculated. Correlations that make electrons heavier are left out."], "values": {"plasma_frequency_eV": 2.2, "rms_fermi_velocity_1e5_m_per_s": 3.22, "resistivity_times_mean_free_path_1e-16_ohm_m2": 33.8, "lowest_plasma_frequency_eV": 2.03, "highest_plasma_frequency_eV": 2.28, "resistivity_times_mean_free_path_along_best_axis_1e-16_ohm_m2": 32.2, "resistivity_times_mean_free_path_along_worst_axis_1e-16_ohm_m2": 37.6}, "structure": {"cell": {"a": 7.614, "c": 15.046}, "sites": [["Ca", "4c", 0, 0, 0], ["Ca", "16l", 0.1765, 0.6765, 0.1412], ["Au", "4a", 0, 0, 0.25], ["Si", "8h", 0.388, 0.888, 0]], "relaxed_in": "r²SCAN", "starting_structure": "a calculated one from the Alexandria database"}, "ground_state": {"method": "r²SCAN", "program": "dft", "energy_above_hull_meV_per_atom": 31, "magnetic_order": "none"}, "notes_on_the_results": {"notes": ["The plasma frequency is 2.28 eV in the ab plane and 2.03 along c, with a root mean square of 2.20. On their own k-mesh, these sums have 0.49 states per eV and atom at the Fermi level.", "The resistivity times λ is 32.2 × 10⁻¹⁶ Ω m² in the ab plane and 37.6 along c, with a harmonic mean of 33.8."]}, "run_times": {"this_property": ["r²SCAN single point with band energies, 7 runs (16 atoms, 5×5×5 k-mesh): from 12 s (bands at 50 k-points) to 39 s (bands at 320 k-points) on 16 vCPUs, summing to 3.0 min.", "BoltzTraP2, band interpolation and Boltzmann transport, 4 runs (16 atoms, 8 bands): from 2 s (50 irreducible k-points) to 3 s (301 irreducible k-points) on 4 vCPUs (Intel Xeon), summing to 10 s.", "Together these used 48 vCPU-minutes."]}}